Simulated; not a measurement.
{"formula": "CoB", "space_group": "I4_1/amd", "property": "magnetocrystalline anisotropy and orbital moments", "method": {"name": "r²SCAN with spin–orbit coupling, in the projected form, by second variation, summed by tetrahedra, without the spins' canting", "program": "dft", "known_error": "On 20 ferromagnetic metals in our tests, given their measured structures and orders, it had the measured easy direction for 16 and the anisotropy constant within a factor of two for 10, but another order can reverse its sign. r²SCAN has no unique form for spins that can tilt. On 60 random magnets with small cells, in the DFT code but with smearing, older PAW data and coarser k-meshes, the spin–orbit part in its multicollinear form, which we trust less, differed from the projected form's by a median of 21%, and had the other sign for 6."}, "notes": ["The anisotropy field is 2K/M, the magnetic hardness is √(K/μ₀M²), and the bound on the energy product is for a coercivity as large as that field.", "The anisotropy is for 0 K, and includes the dipolar energy. We haven't tested the orbital moments against measurements.", "The remaining notes are on the crystal's structure and ground state.", "r²SCAN puts the magnetic metals Cr, Fe and Co too low in energy beside many of their compounds, so one that has been made can seem unstable, most of all where that element is among its competing phases."], "caution": "The crystal's structure or ground state is in some doubt; see the notes after the results.", "values": {"anisotropy_constant_MJ_per_m3": 0.35, "anisotropy_energy_meV_per_magnetic_atom": 0.033, "easy_axis": "c", "direction_is_clear_of_the_k_point_error": true, "anisotropy_field_T": 3.6, "magnetic_hardness_parameter": 2.73, "bound_on_the_energy_product_kJ_per_m3": 12, "spin_magnetisation_T": 0.24, "orbital_moments_μB": {"spins along c": {"Co": 0.003}, "spins along a": {"Co": 0.006}}}, "structure": {"origin_choice": 2, "cell": {"a": 2.933, "c": 14.265}, "sites": [["Co", "8e", 0, 0.25, 0.0698], ["B", "8e", 0, 0.25, 0.2135]], "relaxed_in": "r²SCAN", "starting_structure": "a guess, made by putting other elements into another crystal's structure, and relaxing or resizing it with learned potentials"}, "ground_state": {"method": "r²SCAN", "program": "dft", "energy_above_hull_meV_per_atom": 36, "magnetic_order": "ferromagnetic", "kind_of_order_is_decided_in_this_method": false}, "notes_on_the_results": {"notes": ["Spin–orbit coupling is added to the collinear state by second variation. In r²SCAN the spin moments within atomic spheres are Co 0.35 μB.", "The easy axis is c. Spins at right angles to it, along a, cost 0.0332 meV per magnetic atom more, so K = 0.347 MJ/m³, to within about 0.009 from the k-points and how they are summed.", "In meV per magnetic atom, the energy along a less that along c is made of +0.0317 from spin–orbit coupling in second variation with smearing, +0.0014 from removing the smearing and +0.0001 from the dipolar fields between the atoms (without a sample's shape). Half the change in each element's spin–orbit energy is Co +0.0316, B +0.0000. That splits what two elements cause together equally between them, and would add up to the first part if second order were exact.", "Orbital moments are means over a site's atoms, projected on orthogonalised (Löwdin) atomic orbitals, in second variation, and positive where parallel to the atom's spin.", "The dipolar part is summed over the spin density of the run without spin–orbit coupling. It leaves out each atom's field on itself, taking an atom to be all the points that lie nearest to it.", "In its projected form, r²SCAN sees the spin density only along the direction that is being tested, so a tilt of the spins away from that direction has no exchange field. Symmetry lets the spins cant when they lie along some of these directions. The projected form leaves out the energy of that canting, which can exceed the whole anisotropy, and reverse its sign.", "The finest k-mesh has 5,400 points. The directions' energies are summed on it by tetrahedra, which have no smearing but converge more slowly with the k-mesh. The density, the spin and orbital moments and the elements' shares have a Gaussian smearing of 0.1 eV. The PAW data and the cutoff, of 561 eV, are the defaults of the DFT code.", "The remaining notes are on the crystal's structure and ground state.", "The crystal lies 36 meV per atom above another structure of this formula, a measured one (COD 9008945) in space group Pnma.", "The magnetic order is undecided, since the lowest states are too close to rank with confidence. DFT often gives a metal weak moments that the real one lacks, so this one's may not be real."]}, "run_times": {"this_property": ["r²SCAN single point (8 atoms, 675 k-points, spin-polarised): 9 s on 4 vCPUs (Intel Xeon).", "NumPy and SciPy, dipolar sum over the spin density: 2 s on 4 vCPUs (Intel Xeon).", "r²SCAN single point with force-theorem magnetic anisotropy, continued from the converged state (8 atoms, 675 k-points, 5,400-point k-mesh for the non-self-consistent bands, spin-polarised): 90 s on 4 vCPUs (Intel Xeon).", "Together these used 6.7 vCPU-minutes."]}}